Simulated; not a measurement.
{"formula": "SrCu2Sb2", "space_group": "C2/m", "property": "electric field gradients and quadrupole couplings", "method": {"name": "r²SCAN", "program": "dft", "known_error": "In our tests on 74 crystals, 83 quadrupole couplings of various elements lay typically 10% from the measured ones, and within 25% four times in five, though small ones can be far off."}, "notes": ["The gradients are for atoms at rest. Vzz is the tensor's principal value of largest size. A coupling is the size of eQVzz/h, for the isotope's tabulated quadrupole moment Q (Stone, IAEA, INDC(NDS)-0833, 2021).", "Spin–orbit coupling is left out, which can move the gradients at and beside Sb. In our tests it moved some heavy elements' by next to nothing, and Bi's in Bi₂Se₃ by over half."], "caution": "Some of these results are doubtful; see the notes after them.", "structure": {"cell": {"a": 6.507, "b": 6.418, "c": 6.235, "beta": 119.33}, "sites": [["Sr", "2a", 0, 0, 0], ["Cu", "4h", 0, 0.1947, 0.5], ["Sb", "4i", 0.4115, 0, 0.7276]], "relaxed_in": "r²SCAN", "starting_structure": "a calculated one from the Alexandria database"}, "values": {"sites": {"Sr": {"Vzz_1e21_V_per_m2": -0.75, "asymmetry": 0.1, "isotope": "87Sr", "quadrupole_coupling_size_MHz": 5.52, "highest_NQR_line_MHz": 0.919}, "Cu": {"Vzz_1e21_V_per_m2": -2.08, "asymmetry": 0.69, "Vzz_axis": "along b (towards a neighbouring Cu)", "isotope": "63Cu", "quadrupole_coupling_size_MHz": 11.1, "highest_NQR_line_MHz": 5.95}, "Sb": {"Vzz_1e21_V_per_m2": 30.3, "asymmetry": 0.26, "isotope": "121Sb", "quadrupole_coupling_size_MHz": 397, "highest_NQR_line_MHz": 118}}}, "ground_state": {"method": "r²SCAN", "program": "dft", "energy_above_hull_meV_per_atom": 7, "magnetic_order": "none"}, "notes_on_the_results": {"notes": ["By Löwdin's projections, Cu's d orbitals hold 9.79 electrons, and dxy + dx²−y² − (dxz + dyz)/2 − dz² is +0.01, with z along the axis of Vzz. These counts move charge from anions to cations, so they compare only between sites with like neighbours, and to about 0.03 electron. A positive imbalance makes Vzz more positive, but uneven p orbitals, which aren't counted, often outweigh it.", "At Sr and Sb, a coarser mesh of k-points may change the gradient by up to a quarter, or by 0.04 × 10²¹ V/m² where it is small.", "The remaining notes are on the crystal's structure and ground state.", "The crystal lies 7 meV per atom above another structure of this formula, one from the Materials Project in space group P4/nmm."]}, "run_times": {"this_property": ["r²SCAN single point with electric field gradients, 2 runs (5 atoms): 12 s (1,600 k-points) and 34 s (3,724 k-points) on 16 vCPUs.", "r²SCAN single point (5 atoms, 864 k-points): 53 s on 4 vCPUs (Intel Xeon).", "Together these used 16 vCPU-minutes."]}}